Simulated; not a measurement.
{"formula": "Co3PdSe8", "space_group": "C2/m", "property": "Bader charges", "method": {"name": "r²SCAN+rVV10, with Bader's analysis of the density", "program": "our DFT code", "known_error": "In our tests on over 100 crystals, our DFT code's and VASP's mean charges of an element differed by 0.01 e in the median, and by about 0.3 e at most, in perchlorates, where our DFT code's match a calculation with all the electrons."}, "notes": ["Sites are numbered by element in the order of the structure's list, and are given only where an element's atoms differ by 0.05 e or more.", "A Bader charge is not an oxidation state: in a salt it's usually smaller, and in an alloy it also counts how the atoms share the space.", "Our own script averages the atoms' charges, and gives any maximum of the density on a bond between two like atoms of a non-metal or metalloid to those atoms.", "Electrons between the atoms, as in an electride, count as an atom's unless the density has a maximum there."], "values": {"mean_charges_e": {"Co": 0.54, "Pd": 0.25, "Se": -0.23}, "charges_of_unlike_sites_e": {"Se1": -0.27, "Se2": -0.21, "Se3": -0.22}, "mean_basin_volumes_Å3": {"Co": 10.3, "Pd": 15.4, "Se": 21.6}}, "structure": {"cell": {"a": 10.052, "b": 7.091, "c": 7.899, "beta": 128.91}, "sites": [["Co", "2a", 0, 0, 0], ["Co", "4f", 0.25, 0.25, 0.5], ["Pd", "2b", 0, 0.5, 0], ["Se", "4i", 0.0474, 0, 0.3364], ["Se", "4i", 0.4486, 0, 0.6473], ["Se", "8j", 0.2109, 0.2381, 0.1727]], "relaxed_in": "r²SCAN+rVV10", "starting_structure": "a calculated one from the Alexandria database"}, "ground_state": {"method": "r²SCAN+rVV10", "program": "our DFT code", "energy_above_hull_meV_per_atom": 42, "magnetic_order": "none"}, "run_times": {"this_property": ["Our DFT code, r²SCAN+rVV10 single point with Bader charges (12 atoms, 392 k-points): 17 s on 16 vCPUs (AMD EPYC)."]}}